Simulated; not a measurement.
{"formula": "La5ScIn6", "space_group": "Immm", "property": "Bader charges", "method": {"name": "r²SCAN, with Bader's analysis of the density", "program": "our DFT code", "known_error": "In our tests on over 100 crystals, our DFT code's and VASP's mean charges of an element differed by 0.01 e in the median, and by about 0.3 e at most, in perchlorates, where our DFT code's match a calculation with all the electrons."}, "notes": ["Sites are numbered by element in the order of the structure's list, and are given only where an element's atoms differ by 0.05 e or more.", "A Bader charge is not an oxidation state: in a salt it's usually smaller, and in an alloy it also counts how the atoms share the space.", "Our own script averages the atoms' charges, and gives any maximum of the density on a bond between two like atoms of a non-metal or metalloid to those atoms.", "Electrons between the atoms, as in an electride, count as an atom's unless the density has a maximum there."], "values": {"mean_charges_e": {"La": 1.15, "Sc": 1.37, "In": -1.19}, "charges_of_unlike_sites_e": {"In1": -1.06, "In2": -1.26}, "mean_basin_volumes_Å3": {"La": 26.1, "Sc": 14.7, "In": 34.5}}, "structure": {"cell": {"a": 5.515, "b": 7.718, "c": 16.55}, "sites": [["La", "2a", 0, 0, 0], ["La", "4i", 0, 0, 0.3177], ["La", "4j", 0.5, 0, 0.1606], ["Sc", "2d", 0.5, 0, 0.5], ["In", "4h", 0, 0.2127, 0.5], ["In", "8l", 0, 0.2723, 0.1554]], "relaxed_in": "r²SCAN", "starting_structure": "a calculated one from the Alexandria database"}, "ground_state": {"method": "r²SCAN", "program": "our DFT code", "energy_above_hull_meV_per_atom": 36, "magnetic_order": "none"}, "run_times": {"this_property": ["Our DFT code, r²SCAN single point with Bader charges (12 atoms, 243 k-points): 18 s on 16 vCPUs (AMD EPYC)."]}}